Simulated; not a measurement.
{"series": "Pd through monolayer 1H-MoS₂ with two S vacancies, one in each face and as close as they can be, under biaxial tension", "what_changes": "the strain", "about": "These values are gathered from the members' own records, and the series may have further members that aren't given here. A pair of members is compared in the methods that have both. The methods disagree on it if two put it in opposite orders, each by more than any stated margin, and it's otherwise too close to tell if one is within that margin. Signs are counted likewise. A percentage is null where the mean size is within the margin. Agreement between methods doesn't show that they're right.", "quantities": [{"quantity": "the barrier for one neutral atom to pass through, from where it lands on the upper face (0 where it falls into the opening; a low one can hide a deep trap, as it leaves out the energy to get away), in eV", "methods_and_checks": ["Plane-wave PAW DFT in our DFT code, on a neutral, free-standing sheet. r²SCAN+rVV10 (in TaS₂ and NbS₂, rev-vdW-DF2) relaxed the minima and paths, which the learned potential PET-MAD-S 1.6 proposed, and the other functionals are single points at its structures. The barriers are unchecked, as we found no measured one for a metal's passage through a known opening. Against related measurements, mostly on supported sheets or bulk crystals, r²SCAN+rVV10 missed two of our marks. Taking a top under the free atom's energy plus 0.3 eV as passable, it gave 4 of 5 reported outcomes (3 of them inferred with DFT's help), but not the only one that was blocked, Au at bilayer silica. For K on graphene it gave a binding 46% (0.46 eV) stronger, and a height just over 7% lower, than those on graphite, against marks of 25% and 7%. It met our marks on 6 bond lengths in graphene's holes (1.2% off on average; 4 are EXAFS fits of N-doped carbon powders) and on adatoms' sites and magnetism (5 of 6 right, but not Co's site). The search can miss a lower path or minimum. A second one, with other random starts and twice the effort, moved 5 of 58 random cases' barriers by over 0.1 eV: one down by 0.4 eV (53%), and four up by 8 to 14%. Another learned potential led DFT to a barrier over 0.1 eV lower in 2 of 27 (by 4 to 5%), and to such a deeper minimum in 1 of 28 (by 7% of its binding). Cells about twice as large moved 10 barriers by 0.05 eV on average (1.5% of their mean, but 45% of the smallest), and their binding energies by up to 7%, though the cases that depend most on the k-mesh weren't among them. In 4 cases VASP, on the same structures, differed by up to 0.02 eV in the barrier (at most 8%) and up to 0.13 eV in the binding energy (29% of that one)."], "members": [{"member": "0%", "r²SCAN+rVV10": 3.83, "HSE06+rVV10": 3.83, "rev-vdW-DF2": 3.73, "RPBE": 4.16}, {"member": "2%", "r²SCAN+rVV10": 2.49, "HSE06+rVV10": 2.38, "rev-vdW-DF2": 2.45, "RPBE": 2.87}, {"member": "4%", "note": "In r²SCAN+rVV10 the cell's moment is 0 μB at the upper landing and 2 at the top, so the barrier assumes that the spin changes freely on the way. In r²SCAN+rVV10 the opening holds the atom 1.8 eV more tightly than the perfect sheet does, so getting away costs more than passing.", "r²SCAN+rVV10": 1.23, "HSE06+rVV10": 0.94, "rev-vdW-DF2": 1.33, "RPBE": 1.73}, {"member": "6%", "note": "A negative barrier means that those single points put the top's structure under the landing's, so that they show no barrier at that structure. In r²SCAN+rVV10 the opening holds the atom 1.9 eV more tightly than the perfect sheet does, so getting away costs more than passing.", "r²SCAN+rVV10": 0.12, "HSE06+rVV10": -0.2, "rev-vdW-DF2": 0.37, "RPBE": 0.69}], "agreement": {"margin": 0.1, "all methods": {"on_each_member's_sign": {"agree": 3, "disagree": 1}, "on_each_pair's_order": {"agree": 6, "disagree": 0}}, "HSE06+rVV10 against r²SCAN+rVV10": {"on_each_member's_sign": {"agree": 3, "disagree": 1}, "on_each_pair's_order": {"agree": 6, "disagree": 0}, "mean_difference": -0.18, "mean_absolute_difference_as_percent_of_the_mean_size": 9.4, "mean_absolute_difference_in_changes_between_members_as_percent_of_their_mean_size": 9.2}, "rev-vdW-DF2 against r²SCAN+rVV10": {"on_each_member's_sign": {"agree": 4, "disagree": 0}, "on_each_pair's_order": {"agree": 6, "disagree": 0}, "mean_difference": 0.0525, "mean_absolute_difference_as_percent_of_the_mean_size": 6.4, "mean_absolute_difference_in_changes_between_members_as_percent_of_their_mean_size": 9.6}, "RPBE against r²SCAN+rVV10": {"on_each_member's_sign": {"agree": 4, "disagree": 0}, "on_each_pair's_order": {"agree": 6, "disagree": 0}, "mean_difference": 0.445, "mean_absolute_difference_as_percent_of_the_mean_size": 23.2, "mean_absolute_difference_in_changes_between_members_as_percent_of_their_mean_size": 6.8}}}, {"quantity": "the atom's binding energy in the deepest minimum that was found at the opening with the sheet's atoms in their places, from the free atom (positive where it binds), in eV", "methods_and_checks": ["Plane-wave PAW DFT in our DFT code, on a neutral, free-standing sheet. r²SCAN+rVV10 (in TaS₂ and NbS₂, rev-vdW-DF2) relaxed the minima and paths, which the learned potential PET-MAD-S 1.6 proposed, and the other functionals are single points at its structures. The barriers are unchecked, as we found no measured one for a metal's passage through a known opening. Against related measurements, mostly on supported sheets or bulk crystals, r²SCAN+rVV10 missed two of our marks. Taking a top under the free atom's energy plus 0.3 eV as passable, it gave 4 of 5 reported outcomes (3 of them inferred with DFT's help), but not the only one that was blocked, Au at bilayer silica. For K on graphene it gave a binding 46% (0.46 eV) stronger, and a height just over 7% lower, than those on graphite, against marks of 25% and 7%. It met our marks on 6 bond lengths in graphene's holes (1.2% off on average; 4 are EXAFS fits of N-doped carbon powders) and on adatoms' sites and magnetism (5 of 6 right, but not Co's site). The search can miss a lower path or minimum. A second one, with other random starts and twice the effort, moved 5 of 58 random cases' barriers by over 0.1 eV: one down by 0.4 eV (53%), and four up by 8 to 14%. Another learned potential led DFT to a barrier over 0.1 eV lower in 2 of 27 (by 4 to 5%), and to such a deeper minimum in 1 of 28 (by 7% of its binding). Cells about twice as large moved 10 barriers by 0.05 eV on average (1.5% of their mean, but 45% of the smallest), and their binding energies by up to 7%, though the cases that depend most on the k-mesh weren't among them. In 4 cases VASP, on the same structures, differed by up to 0.02 eV in the barrier (at most 8%) and up to 0.13 eV in the binding energy (29% of that one)."], "members": [{"member": "0%", "r²SCAN+rVV10": 4.32, "HSE06+rVV10": 3.93, "rev-vdW-DF2": 3.98, "RPBE": 3.05}, {"member": "2%", "r²SCAN+rVV10": 4.47, "HSE06+rVV10": 4.08, "rev-vdW-DF2": 4.12, "RPBE": 3.19}, {"member": "4%", "r²SCAN+rVV10": 4.65, "HSE06+rVV10": 4.26, "rev-vdW-DF2": 4.28, "RPBE": 3.36}, {"member": "6%", "r²SCAN+rVV10": 4.89, "HSE06+rVV10": 4.61, "rev-vdW-DF2": 4.4, "RPBE": 3.45}], "agreement": {"margin": 0.1, "all methods": {"on_each_member's_sign": {"agree": 4, "disagree": 0}, "on_each_pair's_order": {"agree": 5, "disagree": 0, "too_close_to_tell": 1}}, "HSE06+rVV10 against r²SCAN+rVV10": {"on_each_member's_sign": {"agree": 4, "disagree": 0}, "on_each_pair's_order": {"agree": 6, "disagree": 0}, "mean_difference": -0.362, "mean_absolute_difference_as_percent_of_the_mean_size": 7.9, "mean_absolute_difference_in_changes_between_members_as_percent_of_their_mean_size": 17.5}, "rev-vdW-DF2 against r²SCAN+rVV10": {"on_each_member's_sign": {"agree": 4, "disagree": 0}, "on_each_pair's_order": {"agree": 6, "disagree": 0}, "mean_difference": -0.387, "mean_absolute_difference_as_percent_of_the_mean_size": 8.5, "mean_absolute_difference_in_changes_between_members_as_percent_of_their_mean_size": 24.9}, "RPBE against r²SCAN+rVV10": {"on_each_member's_sign": {"agree": 4, "disagree": 0}, "on_each_pair's_order": {"agree": 5, "disagree": 0, "too_close_to_tell": 1}, "mean_difference": -1.32, "mean_absolute_difference_as_percent_of_the_mean_size": 28.8, "mean_absolute_difference_in_changes_between_members_as_percent_of_their_mean_size": 27.5}}}]}